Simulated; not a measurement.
{"formula": "KLiCN2", "space_group": "P2/c", "property": "Bader charges", "method": {"name": "r²SCAN, with Bader's analysis of the density", "program": "our DFT code", "known_error": "In our tests on over 100 crystals, our DFT code's and VASP's mean charges of an element differed by 0.01 e in the median, and by about 0.3 e at most, in perchlorates, where our DFT code's match a calculation with all the electrons."}, "notes": ["A Bader charge is not an oxidation state: in a salt it's usually smaller, and in an alloy it also counts how the atoms share the space.", "Our own script averages the atoms' charges, and gives any maximum of the density on a bond between two like atoms of a non-metal or metalloid to those atoms.", "The remaining notes are on the crystal's structure and ground state.", "The gap in r²SCAN is typically 20 to 30% too narrow, by our tests."], "values": {"mean_charges_e": {"K": 0.84, "Li": 0.89, "C": 1.61, "N": -1.67}, "mean_basin_volumes_Å3": {"K": 20.1, "Li": 3.3, "C": 6.3, "N": 19.5}}, "structure": {"cell": {"a": 5.657, "b": 4.207, "c": 5.969, "beta": 105}, "sites": [["K", "2e", 0, 0.2394, 0.25], ["Li", "2f", 0.5, 0.9849, 0.25], ["C", "2b", 0.5, 0.5, 0], ["N", "4g", 0.3422, 0.29, 0.9663]], "relaxed_in": "r²SCAN", "starting_structure": "a calculated one from the Alexandria database"}, "ground_state": {"method": "r²SCAN", "program": "our DFT code", "energy_above_hull_meV_per_atom": 49, "magnetic_order": "none"}, "run_times": {"this_property": ["Our DFT code, r²SCAN single point with Bader charges (10 atoms, 280 k-points): 21 s on 4 vCPUs (Intel Xeon)."]}}